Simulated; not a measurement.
{"formula": "Nd2SiO5", "space_group": "P2_1/c", "property": "large polarons", "method": {"name": "r²SCAN, by Fröhlich's model and Feynman's solution of it, from the band masses, the Born charges and the vibrations at Γ", "program": "our DFT code", "known_error": "In our tests on six simple semiconductors and halides, the electrons' coupling lay within 20% of the value that follows from measurements in five (listed by Devreese, arXiv:cond-mat/0004497) and was half of it in CuCl (whose measured phonon we took from memory), and holes, edges of d or f bands and compounds of Pb, Bi or Po weren't tested; none of those tests used our PAW files with 4f in the core."}, "notes": ["With 4f held in the core, the band edges are those of the other electrons, and the real crystal may have a 4f level between them.", "Masses are in electron masses, at the polar phonons' energy from each band edge, and α is the Fröhlich coupling. The model leaves out short-range forces, which can trap a carrier whatever its α.", "Here k is in the reciprocal vectors of the cell that is given.", "The remaining notes are on the crystal's structure and ground state.", "Nd is calculated as trivalent, with its 4f electrons held in the core, so their moment and levels are left out. Its PAW file is pslibrary's, regenerated with an added f projector that was set by agreement with VASP.", "The gap in r²SCAN is usually too narrow, but the 4f levels that are left out, above all Pr's and Tb's, can really lie inside a wide gap, and make the real one narrower still."], "caution": "The crystal's structure or ground state is in some doubt; see the notes after the results.", "structure": {"cell": {"a": 9.267, "b": 7.298, "c": 6.899, "beta": 108.3}, "sites": [["Nd", "4e", 0.0218, 0.124, 0.2348], ["Nd", "4e", 0.39, 0.1522, 0.0923], ["Si", "4e", 0.2985, 0.5826, 0.0436], ["O", "4e", 0.1169, 0.1231, 0.9536], ["O", "4e", 0.1182, 0.6347, 0.9937], ["O", "4e", 0.2956, 0.0692, 0.3655], ["O", "4e", 0.3653, 0.0389, 0.7512], ["O", "4e", 0.4069, 0.7434, 0.5584]], "relaxed_in": "r²SCAN", "starting_structure": "a calculated one from the Materials Project"}, "values": {"electron_frohlich_coupling": 3.27, "electron_polaron_binding_meV": 210, "electron_polaron_mass_m_e": 3.1, "hole_frohlich_coupling": 4.86, "hole_polaron_binding_meV": 322, "hole_polaron_mass_m_e": null, "mean_longitudinal_polar_phonon_meV": 61}, "ground_state": {"method": "r²SCAN", "program": "our DFT code", "energy_above_hull_meV_per_atom": 0, "magnetic_order_without_4f_moments": "none"}, "notes_on_the_results": {"notes": ["ε∞ is 3.62 and ε₀ is 12.7, and 1/ε∞ − 1/ε₀, as a mean over directions, is 0.198. The longitudinal polar modes that screen most lie between 35 and 124 meV. One mean stands for them only roughly.", "Electrons, at Γ: the conductivity mass is 1.5, and α uses ⟨√m⟩² = 1.2. Summed over the polar modes, α is 3.27, and with a mean phonon of 61 meV the length √(ħ/2mω) is 7.3 Å. The polaron is bound by 210 meV, and its mass is 3.1.", "Holes, at the zone-boundary point k = (0.5, 0, 0): the conductivity mass is 3.9, and α uses ⟨√m⟩² = 2.6. Summed over the polar modes, α is 4.86, and with a mean phonon of 62 meV the length √(ħ/2mω) is 4.9 Å. The polaron is bound by 322 meV, and its mass is 17. With the band's anisotropy, the coupling adds to the polaron's mass, to first order, as α = 5.60 would in a round band. By direction and band, the masses run from about 1.4 to 7.1 or more, so one mass stands for them only roughly. The polaron's mass counts as no value, since at so strong a coupling it rises steeply with any error in α, and the carrier may trap itself. Many carriers would lie further from the edge than the band was followed, so the conductivity mass and the polaron's mass are rough. Another valley at a point near k = (0.5, 0.44, 0), 0.08 eV further from the gap, is left out.", "Each band within 0.12 eV of an edge is calculated out to 0.4 Å⁻¹ from it, and interpolated smoothly between the calculated directions. The conductivity mass is from the carriers' mean squared speed in those bands, by Boltzmann's weights. Their kT is set to two fifths of the phonons' energy, so that a parabolic band's current would be carried at that energy.", "For the coupling and the range of masses, a band is taken as a parabola in each direction, which understates α and the polaron's mass where it flattens further out. Where it doesn't reach the phonons' energy, the parabola is fitted where it comes nearest to that, and is rough. In the coupling, a split-off band counts by its Boltzmann factor at 300 K, or is left out if it's over 0.04 eV away and flat in some direction. A polaron's mass is the conductivity mass times the factor that Feynman's whole solution gives for the ellipsoid that best fits its band.", "The remaining notes are on the crystal's structure and ground state.", "Learned potentials relaxed some other structures of this formula and put them higher, and DFT didn't calculate them, so one may still be lower."]}, "run_times": {"this_property": ["Our DFT code, r²SCAN DFPT Γ-point phonons, permittivity and Born charges with their ground state (32 atoms, 24 k-points): 13 min on 16 vCPUs (AMD EPYC).", "Our DFT code, r²SCAN single point with band energies, 5 runs (32 atoms, 24 k-points): from 7 s (bands at 16 k-points) to 44 s (bands at 105 k-points) on 16 vCPUs, summing to 95 s.", "Together these used 4.0 vCPU-hours."]}}